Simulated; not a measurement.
{"series": "Ta((CH3)3CN)(N(CH3)2)2* → Ta((CH3)3CN)(N(CH3)2)* + N(CH3)2*, on the clean faces of conductors", "what_changes": "the face", "about": "These values are gathered from the members' own records, and the series may have further members that aren't given here. A pair of members is compared in the methods that have both. The methods disagree on it if two put it in opposite orders, each by more than any stated margin, and it's otherwise too close to tell if one is within that margin. Signs are counted likewise. A percentage is null where the mean size is within the margin. Agreement between methods doesn't show that they're right.", "quantities": [{"quantity": "the reaction's energy, in eV", "methods_and_checks": ["Plane-wave PAW DFT. rev-vdW-DF2 made the structures and vibrations, from starts that learned potentials proposed, and r²SCAN+rVV10, optB88-vdW and RPBE are single points on those structures. optB88-vdW is close kin to rev-vdW-DF2, so their agreement shows little, and RPBE has no dispersion, so it binds large fragments too weakly. A star marks what is adsorbed. Each fragment is alone in its cell on a clean face, where a film that grows is crowded and rough. Energies are electronic, with no zero-point energy unless they say so. Against 9 binding energies of H, O and small molecules on Ru, Rh and Ir, derived from measurements, the mean absolute error was 0.33 eV (29% of the mean size) in rev-vdW-DF2, 0.49 (43%) in r²SCAN+rVV10, 0.33 (29%) in optB88-vdW and 0.29 (25%) in RPBE. In rev-vdW-DF2, all of them were too strong. RPBE's error is mostly that of NH₃ and two alkanes, which it binds too weakly or not at all. In rev-vdW-DF2, 7 differences between them of over 0.2 eV (0.61 on average) were 25% off, and 100% had the right sign. So rev-vdW-DF2 missed our pass mark (0.2 eV and 25%, with differences under 50% off and 85% right in sign). Trends between faces are barely tested. No measured case had a halogen, a precursor or a large ligand, or was on Mo or a compound. In all 26 whole reactions that were checked against tabulated enthalpies (of metal halides, carbonyls and RuO₄), all four methods put the way from the gaseous precursor to the film too far uphill, by a mean 1.6 to 1.9 eV a molecule (47% to 57% of the mean size). Their spread doesn't show this error, and how it's shared among the steps is unknown."], "members": [{"member": "Al₃Ta(110)", "rev-vdW-DF2": -0.33, "r²SCAN+rVV10": -0.29, "optB88-vdW": -0.33, "RPBE": -0.49}, {"member": "TaSi₂(10-12)", "rev-vdW-DF2": -0.66, "r²SCAN+rVV10": -0.71, "optB88-vdW": -0.63, "RPBE": -0.78}, {"member": "ε-TaN(10-11)", "rev-vdW-DF2": -0.06, "r²SCAN+rVV10": 0.0, "optB88-vdW": -0.08, "RPBE": -0.22}], "agreement": {"margin": 0.05, "all methods but RPBE": {"on_each_member's_sign": {"agree": 2, "disagree": 0, "too_close_to_tell": 1}, "on_each_pair's_order": {"agree": 3, "disagree": 0}}, "all methods": {"on_each_member's_sign": {"agree": 2, "disagree": 0, "too_close_to_tell": 1}, "on_each_pair's_order": {"agree": 3, "disagree": 0}}, "r²SCAN+rVV10 against rev-vdW-DF2": {"on_each_member's_sign": {"agree": 2, "disagree": 0, "too_close_to_tell": 1}, "on_each_pair's_order": {"agree": 3, "disagree": 0}, "mean_difference": 0.0167, "mean_absolute_difference_as_percent_of_the_mean_size": 14.3, "mean_absolute_difference_in_changes_between_members_as_percent_of_their_mean_size": 18.3}, "optB88-vdW against rev-vdW-DF2": {"on_each_member's_sign": {"agree": 3, "disagree": 0}, "on_each_pair's_order": {"agree": 3, "disagree": 0}, "mean_difference": 0.00333, "mean_absolute_difference_as_percent_of_the_mean_size": 4.8, "mean_absolute_difference_in_changes_between_members_as_percent_of_their_mean_size": 8.3}, "RPBE against rev-vdW-DF2": {"on_each_member's_sign": {"agree": 3, "disagree": 0}, "on_each_pair's_order": {"agree": 3, "disagree": 0}, "mean_difference": -0.147, "mean_absolute_difference_as_percent_of_the_mean_size": 41.9, "mean_absolute_difference_in_changes_between_members_as_percent_of_their_mean_size": 6.7}}}, {"quantity": "the barrier, as the rise from the reactants to the highest of them, the top and the products, in eV", "methods_and_checks": ["Plane-wave PAW DFT. rev-vdW-DF2 made the structures and vibrations, from starts that learned potentials proposed, and r²SCAN+rVV10, optB88-vdW and RPBE are single points on those structures. optB88-vdW is close kin to rev-vdW-DF2, so their agreement shows little, and RPBE has no dispersion, so it binds large fragments too weakly. A star marks what is adsorbed. Each fragment is alone in its cell on a clean face, where a film that grows is crowded and rough. Energies are electronic, with no zero-point energy unless they say so. Against 15 barriers of small molecules on Ru, Rh, Ir and NiAl, derived from measurements (three are those of functionals that match molecular beams, one of them RPBE), the mean absolute error was 0.41 eV (46% of the mean size) in rev-vdW-DF2, 0.50 (55%) in r²SCAN+rVV10, 0.35 (39%) in optB88-vdW and 0.16 (18%) in RPBE. On average rev-vdW-DF2 put the 7 from the gas 0.56 eV (77%) too low, the 5 splittings on the surface 0.29 eV (31%) too low and the 3 recombinations 0.28 eV (22%) too high. In rev-vdW-DF2, 29 differences between them of over 0.2 eV (0.87 on average) were 58% off, and 86% had the right sign. So rev-vdW-DF2 missed our pass mark (0.2 eV and 25%, with differences under 50% off and 85% right in sign). RPBE met it. Trends between faces are barely tested. No measured case had a halogen, a precursor or a large ligand, or was on Mo or a silicide. In all 26 whole reactions that were checked against tabulated enthalpies (of metal halides, carbonyls and RuO₄), all four methods put the way from the gaseous precursor to the film too far uphill, by a mean 1.6 to 1.9 eV a molecule (47% to 57% of the mean size). Their spread doesn't show this error, and how it's shared among the steps is unknown."], "members": [{"member": "Al₃Ta(110)", "rev-vdW-DF2": 0.68, "r²SCAN+rVV10": 0.75, "optB88-vdW": 0.63, "RPBE": 0.74}, {"member": "TaSi₂(10-12)", "rev-vdW-DF2": 0.05, "r²SCAN+rVV10": 0.07, "optB88-vdW": 0.04, "RPBE": 0.0}, {"member": "ε-TaN(10-11)", "rev-vdW-DF2": 0.95, "r²SCAN+rVV10": 1.08, "optB88-vdW": 0.93, "RPBE": 0.65}], "agreement": {"margin": 0.05, "all methods but RPBE": {"on_each_member's_sign": {"agree": 2, "disagree": 0, "too_close_to_tell": 1}, "on_each_pair's_order": {"agree": 3, "disagree": 0}}, "all methods": {"on_each_member's_sign": {"agree": 2, "disagree": 0, "too_close_to_tell": 1}, "on_each_pair's_order": {"agree": 2, "disagree": 1}}, "r²SCAN+rVV10 against rev-vdW-DF2": {"on_each_member's_sign": {"agree": 2, "disagree": 0, "too_close_to_tell": 1}, "on_each_pair's_order": {"agree": 3, "disagree": 0}, "mean_difference": 0.0733, "mean_absolute_difference_as_percent_of_the_mean_size": 13.1, "mean_absolute_difference_in_changes_between_members_as_percent_of_their_mean_size": 12.2}, "optB88-vdW against rev-vdW-DF2": {"on_each_member's_sign": {"agree": 2, "disagree": 0, "too_close_to_tell": 1}, "on_each_pair's_order": {"agree": 3, "disagree": 0}, "mean_difference": -0.0267, "mean_absolute_difference_as_percent_of_the_mean_size": 4.8, "mean_absolute_difference_in_changes_between_members_as_percent_of_their_mean_size": 4.4}, "RPBE against rev-vdW-DF2": {"on_each_member's_sign": {"agree": 2, "disagree": 0, "too_close_to_tell": 1}, "on_each_pair's_order": {"agree": 2, "disagree": 1}, "mean_difference": -0.0967, "mean_absolute_difference_as_percent_of_the_mean_size": 24.4, "mean_absolute_difference_in_changes_between_members_as_percent_of_their_mean_size": 40.0}}}]}